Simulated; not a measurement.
{"formula": "K3Y2PuSe6", "space_group": "C2/m", "property": "magnetic ground state among collinear orders", "method": {"name": "r²SCAN+rVV10", "program": "dft", "known_error": "On compounds of Ce, Yb and the actinides in our tests, it told rightly whether a magnet has a net moment or is an antiferromagnet in 29 of 41, and gave moments to 30 of 43 that have no magnetic order."}, "notes": ["The moments are spins alone, and a site's is that within a sphere whose radius is about 0.4 of its atom's shortest bond.", "The values with spin–orbit coupling rest on a further run, with no atom moved and the spins started along c. All the others leave it out. A small change in an actinide's spin doesn't show that the coupling matters little.", "A partly filled 5f shell has several states in r²SCAN, and a calculation can end in one that is up to 0.1 eV per atom above the lowest, with another gap and another ranking of the magnetic orders.", "The moments on plutonium are the spins alone, without the orbital moment, which opposes the spin and is usually as large or larger. The real moments on plutonium, and their order, may be quite different, or they may vanish. With five 5f electrons plutonium's real moment is about 1 μB at most, and with six it is zero, so a larger spin here doesn't mean a larger real moment.", "r²SCAN puts the filled 5f levels of plutonium too high and the empty ones too low, so the real gap may be much wider than r²SCAN's.", "With spin–orbit coupling a gap in r²SCAN+rVV10 is usually too narrow, so it needn't be nearer the real one than the gap without."], "caution": "Some of these results are doubtful; see the notes after them.", "values": {"magnetic_order": "ferromagnetic", "kind_of_order_is_decided_in_this_method": false, "net_moment_μB_per_formula_unit": 5.0, "magnetisation_T": 0.17, "site_moments_μB": {"Pu": 4.82}, "with_spin_orbit": {"sizes_of_spin_moments_μB": {"Pu": 4.65}, "net_spin_moment_μB_per_formula_unit": 4.86}, "without_it_on_the_same_k_points": {"sizes_of_spin_moments_μB": {"Pu": 4.82}, "net_spin_moment_μB_per_formula_unit": 5.0}, "list_of_orders": [{"order": "spins opposed in all of the Pu–Pu pairs at 7.30 Å and none at 7.92 Å", "energy_meV_per_magnetic_atom": -0.2}, {"order": "spins opposed in all of the Pu–Pu pairs at 7.30 Å and all at 7.92 Å", "energy_meV_per_magnetic_atom": -0.1}, {"order": "spins opposed in none of the Pu–Pu pairs at 7.30 Å and all at 7.92 Å", "energy_meV_per_magnetic_atom": 0.0}, {"order": "parallel spins", "energy_meV_per_magnetic_atom": 0}]}, "structure": {"cell": {"a": 7.321, "b": 12.634, "c": 7.922, "beta": 107.92}, "sites": [["K", "2a", 0, 0, 0], ["K", "4g", 0, 0.3342, 0], ["Y", "4h", 0, 0.1667, 0.5], ["Pu", "2d", 0, 0.5, 0.5], ["Se", "4i", 0.2306, 0, 0.7087], ["Se", "8j", 0.239, 0.3309, 0.7087]], "relaxed_in": "r²SCAN+rVV10", "starting_structure": "a calculated one from the Alexandria database"}, "ground_state": {"method": "r²SCAN+rVV10", "program": "dft", "energy_above_hull_meV_per_atom": 1}, "notes_on_the_results": {"notes": ["By their coarse meshes of k-points, the list's energies can be several meV off.", "The magnetic order is undecided, since the lowest states are too close to rank with confidence. One of them has opposed spins and no net moment, and the values are for another. The spins lie 7.3 Å or more apart and hardly couple, so they would be paramagnetic at all but the lowest temperatures.", "This is the lowest state found from six collinear starts. The list's distances and energies, per Pu, are from rougher runs with fewer k-points, on the structure relaxed from parallel spins. The differences below zero are too small for those runs to tell, and the lowest had no final run. The list leaves out further states, from +1.3 up."]}}